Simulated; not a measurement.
{"layers_of": "CH3O", "formula": "CH3O", "series": "Only the coverage changes.", "face": "NiAl(100)", "about": "Part of a network of reactions for the thermal atomic layer deposition of NiAl on itself. The slab was cut from the crystal at rev-vdW-DF2's lattice (a = 2.881 Å), and is 8.6 Å thick, with its lowest 57% of atoms held and Al outermost. In rev-vdW-DF2 its surface energy is 26% above that of the lowest face that was tried, (110), at chemical potentials midway between those of the film's equilibria with its two neighbouring solids. In rev-vdW-DF2's tests of this slab with Cl, CO and an adatom, a finer k-mesh than the energies' moved an energy of adsorption by up to 0.02 eV (1.4%), a wider cell (where the site was the same) by 0.007 eV (0.4%), and more held layers by 0.03 eV (1.9%), where the percentages are of those energies' mean size.", "method": "Plane-wave PAW DFT in our DFT code. rev-vdW-DF2 made the structures and vibrations, from starts that learned potentials proposed, and r²SCAN+rVV10, optB88-vdW and RPBE are single points on those structures. optB88-vdW is close kin to rev-vdW-DF2, so their agreement shows little. RPBE has no dispersion, so it binds large fragments too weakly, to the slab and to each other. A star marks what is adsorbed. Energies are electronic, with no zero-point energy unless they say so. PET-MAD ran with D3 dispersion. The slab is Al48Ni36, with its lowest 48 atoms held, in a cell of 1.00 nm² by 27.5 Å, with a dipole correction. Its k-mesh is 2×2 shifted for structures and 3×3 shifted for energies, which are extrapolated from a Gaussian smearing of 0.2 eV. Each energy had a search for lower electronic states. rev-vdW-DF2's also tested for a magnet, and the other methods have spin only where it found one. Each layer is the lowest that was found with every copy whole and touching the slab, and with no atom of the slab over about 1.8 Å from its site. It has to repeat with the cell, so an order that doesn't fit is missed. Copies may not come within bonding distance, of about 1.25 single bonds, except by metal, Si or B atoms, or as bare P. Nothing here tests a layer against breaking up, or against a compound of the film.", "known_errors": ["Against 9 binding energies of H, O and small molecules on Ru, Rh and Ir, derived from measurements, the mean absolute error was 0.33 eV (29% of the mean size) in rev-vdW-DF2, 0.49 (43%) in r²SCAN+rVV10, 0.33 (29%) in optB88-vdW and 0.29 (25%) in RPBE. In rev-vdW-DF2, all of them were too strong. RPBE's error is mostly that of NH₃ and two alkanes, which it binds too weakly or not at all. In rev-vdW-DF2, 7 differences between them of over 0.2 eV (0.61 on average) were 25% off, and 100% had the right sign. So rev-vdW-DF2 missed our pass mark (0.2 eV and 25%, with differences under 50% off and 85% right in sign). Trends between faces are barely tested. No measured case had a halogen, a precursor or a large ligand, or was on Mo or a compound.", "Against the 7 densest layers seen in vacuum on Ru and Rh, the mean absolute error was 0.10 of a layer (17% of the mean size) in rev-vdW-DF2, 0.14 (23%) in r²SCAN+rVV10, 0.10 (17%) in optB88-vdW and 0.08 (14%) in RPBE. Ours end where one more molecule binds by under 30 kT, partly at assumed temperatures, and Cl's and Br's were 56% and 31% too dense in rev-vdW-DF2, though slow sticking may limit the measured ones. Against 2 measured falls of binding with coverage on Ru, the mean absolute error was 0.18 eV (41% of the mean size) in rev-vdW-DF2, 0.15 (34%) in r²SCAN+rVV10, 0.18 (40%) in optB88-vdW and 0.07 (16%) in RPBE. So rev-vdW-DF2 met our pass mark (20% in the layers, and 0.2 eV and 50% in the falls). No measured case was of a large ligand, or on Mo or a compound.", "For 42 random fragments and faces, a search twice as long from another seed differed by 0.010 eV a copy on average over 216 counts (4% of their mean change with coverage), and 0.24 at worst, where no atom of the slab had moved by over 0.8 Å. Where one had, it was 0.037 eV a copy on average over 69 counts (11% of their mean change with coverage), and 0.23 at worst.", "In 54 random cases with no spin in the narrower cells, VASP's r²SCAN+rVV10 gave the changes in a copy's mean energy with coverage within 0.011 eV of this program's on average (2.4% of their mean size), and 0.05 eV at worst."], "search": "At each count the learned potential PET-MAD began 48 to 96 relaxations, of ordered and random arrangements and of changes to the lowest. Another learned potential also ranked the lowest, with short anneals. DFT relaxed up to 5 of each count, and a lower one may exist.", "reaction": "CH4(g) + H2O(g) → CH3O* + 1.5 H2(g)", "how_to_read": "A further copy's energy is the mean for those added since the row before. Structures have z from the clean slab's highest atom, and leave out H. Distances between copies leave out H. Only the last listed copy vibrates, with everything else still, and it needn't be a typical one.", "clean_face_in_rev-vdW-DF2": {"sides_Å": [[10.39, 0.0], [-3.99, 9.59]], "repeats_of_its_smallest_cell": 12, "work_function_eV": 4.22, "highest_atoms_Å": "Ni 2.40 8.79 -1.36; Ni 4.79 7.19 -1.37; Ni 7.19 5.59 -1.36; Ni -1.60 7.99 -1.37; Ni 0.80 6.39 -1.37; Ni 3.20 4.79 -1.37; Ni 5.59 3.20 -1.37; Ni 7.99 1.60 -1.36; Ni -0.80 4.00 -1.36; Ni 1.60 2.40 -1.36; Ni 3.99 0.80 -1.37; Ni 0.00 0.00 -1.37; Al 2.80 6.79 0.00; Al 5.19 5.19 0.00; Al 7.59 3.59 0.00; Al -1.20 5.99 0.00; Al 1.20 4.40 0.00; Al 3.60 2.80 0.00; Al 5.99 1.20 0.00; Al 4.39 9.19 0.00; Al -0.40 2.00 0.00; Al 2.00 0.40 0.00; Al 0.40 8.39 0.00; Al 6.79 7.59 0.00"}, "layers": [{"copies": 1, "per_nm²": 1.0, "each_further_copy_eV": {"rev-vdW-DF2": -0.83, "r²SCAN+rVV10": -0.84, "optB88-vdW": -0.98, "RPBE": -0.16, "range": "0.82 eV, 117% of their mean size (0.15 eV without RPBE)", "signs": "agree"}, "in_rev-vdW-DF2": {"copies_by_their_bonds": {"O to 2 Al": 1}, "bonds_to_the_slab_Å": {"O–Al": "1.91"}, "mean_bader_charge_e": -0.96, "work_function_eV": 3.78, "largest_move_of_a_slab_atom_Å": 0.15, "the_last_copy's_wavenumbers_cm-1": "82 110 122 202 326 344 991 1124 1153 1413 1434 1440 2902 2981 3014", "structure_Å": "C -0.01 3.47 2.73; O 0.45 3.16 1.40"}}, {"copies": 4, "per_nm²": 4.0, "each_further_copy_eV": {"rev-vdW-DF2": -0.74, "r²SCAN+rVV10": -0.71, "optB88-vdW": -0.9, "RPBE": -0.03, "range": "0.87 eV, 146% of their mean size (0.19 eV without RPBE)", "signs": "too near zero to tell"}, "mean_of_all_copies_eV": {"rev-vdW-DF2": -0.77, "r²SCAN+rVV10": -0.74, "optB88-vdW": -0.92, "RPBE": -0.06}, "in_rev-vdW-DF2": {"copies_by_their_bonds": {"O to 2 Al": 4}, "bonds_to_the_slab_Å": {"O–Al": "1.91 to 1.96"}, "to_the_nearest_other_copy_Å": "2.93 to 4.11", "mean_bader_charge_e": -0.96, "work_function_eV": 2.95, "largest_move_of_a_slab_atom_Å": 0.28, "the_last_copy's_wavenumbers_cm-1": "100 110 124 215 316 331 1001 1124 1150 1408 1428 1434 2874 2952 2988", "structure_Å": "C 4.66 0.55 2.74; O 5.23 0.02 1.53; C 7.64 5.08 2.71; O 8.37 4.74 1.52; C 0.35 6.67 2.73; O -0.36 7.15 1.57; C 5.88 8.90 2.64; O 5.54 8.34 1.36"}}, {"copies": 6, "per_nm²": 6.0, "each_further_copy_eV": {"rev-vdW-DF2": -0.64, "r²SCAN+rVV10": -0.63, "optB88-vdW": -0.81, "RPBE": 0.25, "range": "1.06 eV, 182% of their mean size (0.18 eV without RPBE)", "signs": "differ, but only by RPBE's"}, "mean_of_all_copies_eV": {"rev-vdW-DF2": -0.72, "r²SCAN+rVV10": -0.71, "optB88-vdW": -0.88, "RPBE": 0.04}, "in_rev-vdW-DF2": {"copies_by_their_bonds": {"O to 2 Al": 6}, "bonds_to_the_slab_Å": {"O–Al": "1.91 to 1.94"}, "to_the_nearest_other_copy_Å": "2.86 to 2.88", "mean_bader_charge_e": -0.95, "work_function_eV": 2.62, "largest_move_of_a_slab_atom_Å": 0.29, "the_last_copy's_wavenumbers_cm-1": "98 145 162 232 315 334 1011 1122 1152 1406 1428 1436 2870 2941 2978", "structure_Å": "C 4.45 0.49 2.75; O 5.14 0.03 1.57; C 7.62 5.31 2.67; O 8.38 4.80 1.57; C 7.47 1.90 2.74; O 6.79 2.39 1.57; C 0.32 6.75 2.74; O -0.39 7.19 1.57; C 3.75 5.43 2.61; O 4.04 5.97 1.32; C 6.01 8.83 2.61; O 5.63 8.35 1.32"}}, {"copies": 7, "per_nm²": 7.0, "each_further_copy_eV": {"rev-vdW-DF2": -0.35, "r²SCAN+rVV10": -0.38, "optB88-vdW": -0.51, "RPBE": 0.58, "range": "1.09 eV, 240% of their mean size (0.16 eV without RPBE)", "signs": "differ, but only by RPBE's"}, "mean_of_all_copies_eV": {"rev-vdW-DF2": -0.67, "r²SCAN+rVV10": -0.66, "optB88-vdW": -0.83, "RPBE": 0.12}, "in_rev-vdW-DF2": {"copies_by_their_bonds": {"O to 2 Al": 7}, "bonds_to_the_slab_Å": {"O–Al": "1.91 to 1.97"}, "to_the_nearest_other_copy_Å": "2.84 to 2.90", "mean_bader_charge_e": -0.95, "work_function_eV": 2.38, "largest_move_of_a_slab_atom_Å": 0.27, "the_last_copy's_wavenumbers_cm-1": "62 76 170 194 309 332 1035 1123 1150 1409 1431 1441 2881 2950 2983", "structure_Å": "C 4.48 0.48 2.74; O 5.17 0.02 1.57; C 7.77 5.24 2.70; O 8.39 4.81 1.49; C 7.38 2.03 2.76; O 6.73 2.45 1.55; C 0.25 6.77 2.72; O -0.43 7.22 1.55; C 3.71 5.37 2.57; O 4.07 5.99 1.34; C 0.90 2.73 2.62; O 0.38 3.15 1.36; C 5.83 8.53 2.70; O 5.63 8.37 1.30"}}, {"copies": 8, "per_nm²": 8.0, "each_further_copy_eV": {"rev-vdW-DF2": -0.13, "r²SCAN+rVV10": -0.17, "optB88-vdW": -0.33, "RPBE": 1.09, "range": "1.42 eV, 330% of their mean size (0.20 eV without RPBE)", "signs": "differ, but only by RPBE's"}, "mean_of_all_copies_eV": {"rev-vdW-DF2": -0.6, "r²SCAN+rVV10": -0.6, "optB88-vdW": -0.77, "RPBE": 0.24}, "in_rev-vdW-DF2": {"copies_by_their_bonds": {"O to 2 Al": 7, "O to 1 Al": 1}, "bonds_to_the_slab_Å": {"O–Al": "1.77 to 1.98"}, "to_the_nearest_other_copy_Å": "2.85 to 2.97", "mean_bader_charge_e": -0.92, "work_function_eV": 2.54, "largest_move_of_a_slab_atom_Å": 0.22, "the_last_copy_is_bonded": "O to 1 Al", "the_last_copy's_wavenumbers_cm-1": "96 127 165 194 226 457 1090 1134 1147 1409 1418 1424 2797 2853 2875", "structure_Å": "C 6.20 2.64 2.76; O 6.74 2.39 1.45; C 1.90 9.03 2.57; O 1.16 9.58 1.49; C -1.10 7.74 2.63; O -0.45 7.22 1.46; C -1.67 4.57 2.81; O -2.06 4.82 1.46; C 9.41 0.33 2.75; O 9.13 0.71 1.40; C 2.25 5.56 2.80; O 2.04 5.62 1.39; C 1.31 2.57 2.53; O 0.51 3.10 1.46; C 5.46 6.23 2.62; O 5.10 5.20 1.76"}}, {"copies": 9, "per_nm²": 9.0, "each_further_copy_eV": {"rev-vdW-DF2": 0.14, "r²SCAN+rVV10": -0.03, "optB88-vdW": -0.03, "RPBE": 1.37, "range": "1.40 eV, 357% of their mean size (0.17 eV without RPBE)", "signs": "too near zero to tell"}, "mean_of_all_copies_eV": {"rev-vdW-DF2": -0.52, "r²SCAN+rVV10": -0.54, "optB88-vdW": -0.69, "RPBE": 0.36}, "in_rev-vdW-DF2": {"copies_by_their_bonds": {"O to 2 Al": 7, "O to 1 Al": 2}, "bonds_to_the_slab_Å": {"O–Al": "1.77 to 2.03"}, "to_the_nearest_other_copy_Å": "2.82 to 3.00", "mean_bader_charge_e": -0.9, "work_function_eV": 2.59, "largest_move_of_a_slab_atom_Å": 0.23, "the_last_copy_is_bonded": "O to 2 Al", "the_last_copy's_wavenumbers_cm-1": "161 180 248 267 348 417 994 1123 1148 1405 1428 1442 2851 2958 3007", "structure_Å": "C -2.44 9.18 2.72; O -1.90 10.02 1.75; C 4.19 2.64 2.81; O 3.63 3.21 1.66; C -0.50 6.53 2.70; O -0.58 7.08 1.38; C 6.84 4.88 2.53; O 6.41 4.29 1.31; C 4.59 7.74 2.55; O 3.74 8.05 1.44; C 1.32 9.30 2.74; O 1.15 9.56 1.35; C 0.72 2.86 2.84; O 0.38 3.25 1.50; C 2.48 5.56 2.78; O 2.03 5.70 1.43; C 8.29 1.40 2.50; O 9.15 0.91 1.47"}}, {"copies": 10, "per_nm²": 10.0, "each_further_copy_eV": {"rev-vdW-DF2": 0.7, "r²SCAN+rVV10": 0.54, "optB88-vdW": 0.53, "RPBE": 2.1, "range": "1.57 eV, 162% of their mean size (0.17 eV without RPBE)", "signs": "agree"}, "mean_of_all_copies_eV": {"rev-vdW-DF2": -0.4, "r²SCAN+rVV10": -0.43, "optB88-vdW": -0.56, "RPBE": 0.54}, "in_rev-vdW-DF2": {"copies_by_their_bonds": {"O to 2 Al": 7, "O to 1 Al": 3}, "bonds_to_the_slab_Å": {"O–Al": "1.76 to 2.00"}, "to_the_nearest_other_copy_Å": "2.80 to 2.96", "mean_bader_charge_e": -0.89, "work_function_eV": 2.65, "largest_move_of_a_slab_atom_Å": 0.3, "the_last_copy_is_bonded": "O to 1 Al", "the_last_copy's_wavenumbers_cm-1": "179 188 270 280 405 473 1107 1152 1161 1400 1411 1437 2683 2830 2872", "structure_Å": "C 5.03 5.71 2.86; O 5.37 5.02 1.70; C 1.07 5.95 2.46; O 1.95 5.51 1.43; C 5.60 9.84 2.76; O 5.19 10.27 1.45; C 3.68 3.02 2.92; O 3.33 2.53 1.66; C 3.18 8.26 2.74; O 3.60 7.92 1.42; C 4.45 0.09 2.66; O 5.07 -0.08 1.38; C 0.71 2.88 2.73; O 0.36 3.15 1.38; C -2.07 5.16 2.74; O -1.94 4.88 1.34; C 7.10 2.39 2.75; O 6.75 2.42 1.37; C -2.32 8.24 2.31; O -3.33 7.58 1.65"}}, {"copies": 11, "per_nm²": 11.0, "each_further_copy_eV": {"rev-vdW-DF2": 1.75, "r²SCAN+rVV10": 1.66, "optB88-vdW": 1.66, "RPBE": 3.33, "range": "1.67 eV, 80% of their mean size (0.09 eV without RPBE)", "signs": "agree"}, "mean_of_all_copies_eV": {"rev-vdW-DF2": -0.2, "r²SCAN+rVV10": -0.24, "optB88-vdW": -0.36, "RPBE": 0.79}, "in_rev-vdW-DF2": {"copies_by_their_bonds": {"O to 2 Al": 9, "O to 1 Al": 2}, "bonds_to_the_slab_Å": {"O–Al": "1.78 to 2.06"}, "to_the_nearest_other_copy_Å": "2.61 to 2.89", "mean_bader_charge_e": -0.89, "work_function_eV": 2.4, "largest_move_of_a_slab_atom_Å": 0.24, "the_last_copy_is_bonded": "O to 2 Al", "the_last_copy's_wavenumbers_cm-1": "237 266 310 366 423 552 971 1117 1143 1412 1469 1498 2982 3056 3084", "structure_Å": "C -0.25 6.72 2.62; O -0.56 7.09 1.28; C -2.27 8.65 2.69; O -2.80 8.87 1.38; C 9.59 0.64 2.62; O 9.09 1.00 1.34; C 7.66 3.09 3.06; O 7.83 3.77 1.83; C 2.72 5.55 2.60; O 2.09 5.75 1.34; C 6.20 6.34 2.83; O 6.01 6.40 1.41; C 0.21 3.67 2.69; O 0.59 3.27 1.37; C 5.13 -0.02 2.16; O 5.97 0.93 1.60; C 4.98 3.60 2.47; O 4.32 3.99 1.26; C 2.66 1.87 2.73; O 2.84 1.61 1.35; C 3.50 8.32 2.85; O 3.67 8.11 1.44"}}, {"copies": 12, "per_nm²": 12.1, "each_further_copy_eV": {"rev-vdW-DF2": 1.95, "r²SCAN+rVV10": 1.89, "optB88-vdW": 1.86, "RPBE": 3.57, "range": "1.71 eV, 74% of their mean size (0.09 eV without RPBE)", "signs": "agree"}, "mean_of_all_copies_eV": {"rev-vdW-DF2": -0.02, "r²SCAN+rVV10": -0.06, "optB88-vdW": -0.18, "RPBE": 1.02}, "in_rev-vdW-DF2": {"copies_by_their_bonds": {"O to 2 Al": 12}, "bonds_to_the_slab_Å": {"O–Al": "1.97"}, "to_the_nearest_other_copy_Å": "2.68", "mean_bader_charge_e": -0.9, "work_function_eV": 2.15, "largest_move_of_a_slab_atom_Å": 0.11, "the_last_copy's_wavenumbers_cm-1": "239 295 302 347 461 487 1015 1101 1154 1418 1454 1462 2958 3149 3205", "structure_Å": "C 7.31 8.98 2.65; O 7.77 8.68 1.35; C 1.72 5.79 2.65; O 2.17 5.48 1.35; C 6.51 2.59 2.65; O 6.97 2.28 1.35; C 3.88 7.81 2.65; O 3.43 8.11 1.35; C 8.68 4.61 2.65; O 8.22 4.91 1.35; C 3.08 1.42 2.65; O 2.63 1.72 1.35; C 6.28 6.21 2.65; O 5.82 6.51 1.35; C 0.69 3.01 2.65; O 0.23 3.31 1.35; C 1.48 9.40 2.65; O 1.03 9.71 1.35; C 4.12 4.19 2.65; O 4.57 3.88 1.35; C 8.91 0.99 2.65; O 9.36 0.69 1.35; C -0.68 7.38 2.65; O -0.22 7.08 1.35"}}, {"copies": 13, "per_nm²": 13.1, "mean_of_all_copies_eV": {"rev-vdW-DF2": 0.32, "r²SCAN+rVV10": 0.3, "optB88-vdW": 0.15, "RPBE": 1.39}, "in_rev-vdW-DF2": {"copies_by_their_bonds": {"O to 2 Al": 10, "O to 1 Al": 3}, "bonds_to_the_slab_Å": {"O–Al": "1.76 to 2.02"}, "to_the_nearest_other_copy_Å": "2.48 to 2.78", "mean_bader_charge_e": -0.9, "work_function_eV": 2.49, "largest_move_of_a_slab_atom_Å": 1.3, "the_last_copy_is_bonded": "O to 1 Al", "the_last_copy's_wavenumbers_cm-1": "220 246 257 375 427 477 1118 1136 1168 1424 1478 1495 2862 3037 3239", "structure_Å": "C -4.37 8.62 3.03; O -4.71 8.49 1.63; C 0.26 7.80 3.28; O 0.44 7.61 1.89; C 3.81 3.37 3.28; O 3.71 3.74 1.90; C -0.92 2.53 2.86; O -1.44 2.37 1.53; C 4.81 0.82 2.64; O 5.14 1.62 1.53; C 8.76 5.49 2.61; O 8.40 4.92 1.35; C -2.02 8.49 1.70; O -2.33 7.35 0.97; C 6.90 3.33 4.36; O 6.77 3.40 2.98; C 1.57 1.71 2.07; O 2.55 1.47 1.10; C 7.49 0.48 2.70; O 7.26 0.13 1.33; C 5.66 5.80 3.23; O 5.80 5.81 1.79; C 3.16 7.19 2.52; O 3.19 6.29 1.43; C 1.32 4.78 2.98; O 0.83 4.55 1.70"}}], "denser_layers": "The search stopped once further copies bound over 3.5 eV more weakly than a lone one on PET-MAD. ", "lower_structures": ["In rev-vdW-DF2, with 13 in the cell, a start in which one of the slab's atoms left its site ended 1.66 eV a cell lower, so that layer is at best metastable."], "whether_the_methods_agree_on_further_copies": {"margin_eV": 0.05, "on_each_member's_sign": {"agree": 4, "disagree": 3, "too_close_to_tell": 2}, "on_each_pair's_order": {"agree": 36, "disagree": 0}}, "doubts": ["Some of these results are doubtful; see the notes after them."], "notes_on_the_results": {"doubts": ["With 13 in the cell, atoms of the slab move by up to 1.3 Å, which the listed structures don't show. So those energies include a lifting of atoms or a rebuilding of the face, which wasn't searched for itself. They can lie several eV a cell above the lowest, so no further copy's energy is listed between such a row and the next."]}, "run_times": ["a search for a fragment's layers with the learned potential PET-MAD (154 atoms): 5,067 s on 16 vCPUs (AMD EPYC).", "anneals by molecular dynamics, and relaxations with a learned potential, and not DFT, 10 runs (89 to 149 atoms): 106 to 142 s each on one shared H100.", "relaxations with a learned potential, and not DFT, 10 runs (89 to 149 atoms): 1 to 4 s each on one shared H100.", "rev-vdW-DF2 relaxation of a slab in our DFT code, 43 runs (84 to 149 atoms): 53 to 683 s each on 16 vCPUs (AMD EPYC, Intel Xeon).", "rev-vdW-DF2 single point on a slab in our DFT code, with a search for lower electronic states, 12 runs (84 to 149 atoms): 37 to 1,408 s each on 16 vCPUs (AMD EPYC, Intel Xeon).", "r²SCAN+rVV10 single point on a slab in our DFT code, with a search for lower electronic states, 11 runs (84 to 149 atoms): 128 to 265 s each on 16 vCPUs (AMD EPYC, Intel Xeon).", "optB88-vdW single point on a slab in our DFT code, with a search for lower electronic states, 11 runs (84 to 149 atoms): 42 to 153 s each on 16 vCPUs (AMD EPYC, Intel Xeon).", "RPBE single point on a slab in our DFT code, with a search for lower electronic states, 11 runs (84 to 149 atoms): 36 to 93 s each on 16 vCPUs (AMD EPYC, Intel Xeon).", "rev-vdW-DF2 force constants of an adsorbate by finite differences in our DFT code, 10 runs (89 to 149 atoms): 355 to 1,691 s each on 16 vCPUs (AMD EPYC, Intel Xeon)."]}